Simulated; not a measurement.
{"formula": "La2Si2O7", "space_group": "C2/m", "property": "band gap under pressure", "method": {"name": "r²SCAN, from cells of slightly less and more volume with the shape and atoms relaxed, at 0 K", "program": "dft", "known_error": "In our tests of r²SCAN on nine mostly stiff crystals without moments, the gap's dE/d ln V was on average 1.0 eV from the measured one and its dE/dP 7 meV per GPa, though a soft crystal's error per GPa can be many times that."}, "notes": ["The remaining notes are on the crystal's structure and ground state.", "The gap in r²SCAN is typically 20 to 30% too narrow, by our tests."], "caution": "Some of these results are doubtful; see the notes after them.", "structure": {"cell": {"a": 7.269, "b": 9.497, "c": 4.771, "beta": 100.81}, "sites": [["La", "4g", 0, 0.3029, 0], ["Si", "4i", 0.2116, 0, 0.4194], ["O", "2c", 0, 0, 0.5], ["O", "4i", 0.3647, 0, 0.7146], ["O", "8j", 0.2344, 0.1415, 0.2347]], "relaxed_in": "r²SCAN", "starting_structure": "a calculated one from the Alexandria database"}, "values": {"gap_slope_with_pressure_meV_per_GPa": null, "gap_slope_with_log_volume_eV": null, "least_direct_gap_slope_with_log_volume_eV": -3.74, "hydrostatic_bulk_modulus_GPa": 113}, "ground_state": {"method": "r²SCAN", "program": "dft", "energy_above_hull_meV_per_atom": 62, "band_gap_eV": 5.09, "magnetic_order": "none"}, "notes_on_the_results": {"notes": ["With 2% less and more volume (steps of 0.02 in ln V), and the shape and atoms relaxed, the pressure changes by +2.27 and −2.25 GPa, which is a bulk modulus of 113 GPa. Each 1% of volume changes a by 0.11%, b by 0.49% and c by 0.45%, and the angles too.", "The r²SCAN gap changes by +53 meV when squeezed and by −63 meV when stretched. Those make no single slope, as the top of the valence bands moves to another k-point when squeezed. The squeezed side alone gives a dE/d ln V of −2.63 eV and the stretched side −3.16, and neither counts as a result.", "The least direct gap changes by +72 meV when squeezed and by −78 meV when stretched, so its dE/d ln V is −3.74 eV and its dE/dP is 33.2 meV per GPa.", "In this method a strain lowers the structure's energy, so it is mechanically unstable, and these results are for it with its symmetry kept.", "The remaining notes are on the crystal's structure and ground state.", "The crystal lies 62 meV per atom above another structure of this formula, in space group P4_1."]}, "run_times": {"this_property": ["r²SCAN relaxation in a fixed cell, 9 runs (11 atoms, 250 k-points): from 10 s (3 steps) to 19 s (5 steps) on 16 vCPUs (AMD EPYC), summing to 2.2 min.", "r²SCAN single point with band energies, 3 runs (11 atoms, 75 k-points, bands at 66 k-points): 9 to 11 s each on 4 vCPUs (AMD EPYC), summing to 31 s.", "Together these used 37 vCPU-minutes."]}}